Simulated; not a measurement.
{"formula": "BaHf(BO3)2", "space_group": "R-3c", "property": "point defect", "of": {"defect": "Fe on Hf's site"}, "method": {"name": "r²SCAN supercell at one k-point, searched from several starting structures in PBEsol, corrected for its size, and set against HSE06's band edges", "program": "VASP 6.6.1, with our DFT code for the band edges and the permittivity, and pydefect 0.10.1 for the correction", "known_error": "Twenty-nine levels of Ti to Cu, nearly all in tetrahedral semiconductors, were 0.2 eV from measured ones on average, but both in gaps of over 3.5 eV were 0.8 too high; formation energies were 0.5 eV off for Schottky and Frenkel pairs, nearly all in halides, and a like calculation of neutral oxygen vacancies was 0.8 eV off."}, "notes": ["Charges from +2 to −4 were calculated, in a supercell of 80 atoms whose images lie 10.3 Å apart. There, at one mean-value k-point, away from Γ, VASP relaxed 36 defect structures with PBEsol, and then, with r²SCAN, the best at each charge that the defect held. A relaxation stops, often at its first step in the second functional, once it is predicted to gain under 4 meV more in the first or 8 meV in the second, and that gain is counted. One that runs out of steps may have up to 50 meV left. The size correction (after Kumagai and Oba) uses a static permittivity of 11.3 to 12.9 by axis.", "The band edges are HSE06's, by our DFT code, 6.6 eV apart. Aligned by the mean electrostatic potential, HSE06's valence-band top lies 0.81 eV below r²SCAN's, and its conduction-band bottom 0.39 eV above r²SCAN's, whose gap is 5.40 eV with the supercell's settings. These values leave out spin–orbit coupling, which narrows the ground state's gap by 0.02 eV. Unless it is said below, a deep level stays put while those edges move, so its depth changes by that edge's shift.", "Only the nearest neighbours are listed, so longer bonds may be left out.", "The remaining notes are on the crystal's structure and ground state.", "The gap in r²SCAN is typically 20 to 30% too narrow, by our tests."], "caution": "Some of these results are doubtful; see the notes after them.", "structure": {"cell": {"a": 5.155, "c": 33.952}, "sites": [["Ba", "6a", 0, 0, 0.25], ["Hf", "6b", 0, 0, 0], ["B", "12c", 0, 0, 0.1312], ["O", "36f", 0.0334, 0.4593, 0.2971]], "relaxed_in": "r²SCAN", "starting_structure": "a measured one from the Crystallography Open Database"}, "values": {"stable_charges": null, "transition_levels": null}, "ground_state": {"method": "r²SCAN", "program": "our DFT code", "energy_above_hull_meV_per_atom": 0, "magnetic_order": "none"}, "notes_on_the_results": {"notes": ["The defect's levels aren't settled, since at a charge of +2 and −3 a run didn't finish or didn't settle.", "The study goes on without counting those runs of the defect, so none of the numbers below is settled. That leaves no calculated state at a charge of +2, though one there may be stable. It may lie far lower, so any formation energy below may be far too high, and any charge beyond those that were calculated is a guess. As the Fermi level rises through the gap, the defect's charge goes from +1 to 0, then −1, then −2. (+1/0) lies 1.08 eV above the valence-band top and 5.52 eV below the conduction-band bottom. (0/−1) lies 1.38 eV above the valence-band top and 5.22 eV below the conduction-band bottom. (−1/−2) lies 4.36 eV above the valence-band top and 2.23 eV below the conduction-band bottom.", "At a charge of −2, with four unpaired electrons and 94% of the atoms' spin on one Fe, it has 6 O at 2.06 to 2.20 Å, where Hf had 6 O at 2.07 Å. At a charge of −1, with five unpaired electrons and 87% of the atoms' spin on one Fe, it has 6 O at 2.03 Å, where Hf had 6 O at 2.07 Å. At a charge of 0, with four unpaired electrons and 88% of the atoms' spin on one Fe, it has 6 O at 1.92 to 2.08 Å, where Hf had 6 O at 2.07 Å. At a charge of +1, with three unpaired electrons and 89% of the atoms' spin on one Fe, it has 6 O at 1.90 Å, where Hf had 6 O at 2.07 Å.", "Formation energy, not settled: 0.09 eV with the Fermi level in mid-gap (0.93 eV at the valence-band top and −5.44 eV at the conduction-band bottom), under the conditions of growth that favour the defect most, with chemical potentials, counted from the elements at 0 K, of −2.57 eV for Fe and −9.56 eV for Hf, in equilibrium with O₂ gas at 1000 K and 1 bar, solid BaB₂O₄ from our own calculations and solid Fe₂O₃ from the Materials Project. Where the energy is below zero, the defect would form until it had moved the Fermi level.", "At a charge of −2 the defect can capture a hole from the valence-band top, which frees 4.36 eV. Its luminescence isn't settled, since its levels aren't, so these numbers are only for information. The atoms then move, by 3.6 amu^½ Å in mass-weighted distance, and give 1.25 eV to phonons, so the emission peaks at 3.12 eV. Of that relaxation, 0.43 eV is the correction for the cell's size, mostly for the ions' polarisation beyond it. The motion and its forces are only those within the cell. By the forces that set off that motion, the phonons' mean energy is 79 meV, and so the Huang–Rhys factor is 16. That makes the band 0.74 eV wide at half its height in the cold, and 0.77 eV at 300 K. The two states' parabolas cross 2.0 eV up, which is the classical barrier to capture without light. Any error in HSE06's gap passes into these energies.", "At a charge of +2, +1, 0 and −3 at least one starting structure didn't settle, or rearranged the whole cell, and is left out. Where Fe has a partly filled d or f shell, its levels are less sure, since r²SCAN misplaces such a shell.", "The remaining notes are on the crystal's structure and ground state.", "The crystal's relaxation began in space group R3c with 20 atoms in the primitive cell, and ended within 0.03 Å of the higher symmetry of space group R-3c."]}, "run_times": {"this_property": ["Our DFT code, r²SCAN single point, 2 runs (20 atoms): 16 s (49 k-points) and 29 s (196 k-points) on 4 vCPUs (Intel Xeon).", "Our DFT code, HSE06 single point with band energies (20 atoms, 25 k-points, bands at 1 k-point): 49 s on 16 vCPUs (AMD EPYC).", "Our DFT code, r²SCAN single point with band energies (20 atoms, 100 k-points, bands at 4 k-points): 16 s on 4 vCPUs (AMD EPYC).", "Our DFT code, r²SCAN DFPT Γ-point phonons, permittivity and Born charges with their ground state (20 atoms, 49 k-points, further k-points of its own for the field's response): 3.3 min on 4 vCPUs (Intel Xeon 6975P-C).", "pydefect, finite-size charge corrections, 29 runs: 2 to 3 s each on 4 vCPUs, summing to 66 s.", "Its runs, timed or not, include those on the perfect crystal, and any on an element, but not those behind its hull of competing phases."]}}